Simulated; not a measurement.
{"formula": "Sr2Cu6As3", "space_group": "P-62m", "property": "optical response and colour of a metal", "method": {"name": "r²SCAN", "program": "dft", "known_error": "In our tests on 21 metals, its reflectance near 633 nm missed the measured one by 4 percentage points in the median, but by 19 to 28 in copper, TiN and AuAl₂, and in an earlier test by 38 in VN."}, "notes": ["The spectrum is that of independent particles, without local fields or spin–orbit coupling. The free electrons' damping isn't calculated, but taken as 0.1 eV. The transitions between bands are smeared by 0.1 eV, and their lifetimes, which would smooth peaks and dips, are left out.", "A reflectance is a flat surface's at normal incidence, and the colour is that of its mirror reflection in daylight. They and ε are means over polarisations. The film is free-standing and has that mean ε, and the sunlight is AM1.5G. The sphere is far smaller than the wavelength, and a value for a range is a mean over photon energy. The dip is the lowest clear local minimum from 390 to 750 nm, and its place is only rough.", "The lowest plasmon is taken as the first energy at which ε₁ rises through zero with an ε₂ under 2, or under 5 if that zero is sharp. The strongest peak of energy loss can lie far higher. Over 8 eV ε₁ often grazes zero, so the plasmon can be many eV wide, and another zero could have counted. Its energy hasn't been tested against measurement."], "caution": "Some of these results are doubtful; see the notes after them.", "values": {"unscreened_plasma_energy_of_free_electrons_eV": 2.57, "least_unscreened_plasma_energy_over_polarisations_eV": 0.97, "polarisation_of_plasmon_and_onset": "along c", "lowest_plasmon_eV": 14.07, "interband_onset_eV": null, "reflectance_percent": {"450 nm": 47, "550 nm": 38, "633 nm": 43, "650 nm": 43}, "permittivity_at_633_nm": {"ε1": 7.4, "ε2": 13}, "dip_in_reflectance": {"wavelength_nm": 520, "reflectance_percent": 36}, "interband_ε2": {"0.5 eV": 6.5, "0.75 eV": 9.0, "1 eV": 10, "1.25 eV": 11, "1.5 eV": 14, "2 eV": 13, "3 eV": 9.8, "5 eV": 6.0}, "colour_CIELAB": {"L*": 69, "a*": 8, "b*": -7, "C*": 11}, "sunlight_absorbed_by_an_opaque_piece_percent": 57, "daylight_through_a_10_nm_film_percent": 35, "width_of_hyperbolic_range_eV": 0.46, "absorption_of_a_small_sphere_in_water_um2_per_um3": {"400 to 700 nm": 16, "700 to 1350 nm": 5.3}, "mean_interband_ε2_from_800_to_2500_nm": 11}, "structure": {"cell": {"a": 7.666, "c": 4.159}, "sites": [["Sr", "2c", "1/3", "2/3", 0], ["Cu", "3f", 0.1894, 0, 0], ["Cu", "3g", 0.7955, 0, 0.5], ["As", "3g", 0.3588, 0, 0.5]], "relaxed_in": "r²SCAN", "starting_structure": "a calculated one from the Alexandria database"}, "ground_state": {"method": "r²SCAN", "program": "dft", "energy_above_hull_meV_per_atom": 74, "magnetic_order": "none"}, "notes_on_the_results": {"notes": ["The free electrons' plasma energy is 2.57 eV (1.0 across c and 4.2 along c). The plasmon is given for light polarised along c, where the crystal conducts best. That polarisation's ε₁ first rises through zero at 0.86 eV, but with an ε₂ of 9.6 that is too damped to count as a plasmon. The lowest zero that is sharp, or has little loss, is the plasmon at 14.07 eV.", "Up to 8 eV, the mean ε₂ of the transitions between bands has local peaks of 13 at 0.9 eV, 15 at 1.5 eV, 15 at 2.7 eV and 9.4 at 3.8 eV. For light polarised along c, the ε₂ of the transitions between bands is already over 1 at 0.3 eV, the lowest energy that is looked at, so no onset is given. A clear window, in which it stays under 1 just above the plasmon, is looked for only where the plasmon lies under 5 eV.", "At 633 nm, depending on the polarisation, it reflects 44% across c and 40% along c, a contrast of 4 points.", "Between 0.5 and 5 eV, a small sphere of it in water absorbs with its most prominent peak at 2.28 eV, where its cross-section for each volume is 14 μm² per μm³ and ε is 4.3 + 7.2i for the polarisation that absorbs most. By 5 eV that cross-section has risen further, to 60. The sphere's plasmon needs ε₁ near −3.5 and a small ε₂.", "From 0.3 eV, the lowest energy that is looked at, to 0.76 eV the crystal is hyperbolic: ε₁ is negative for one polarisation and positive for another, and in both larger in size than ε₂. The loss matters least at 0.39 eV, where ε is 19 + 7.7i across c and −93 + 31i along c. Its upper end is set by the negative ε₁, and just beyond it ε is −6.7 + 7.6i along c.", "r²SCAN puts the filled d bands of Cu too high, so any transitions from them begin too low, in a true metal by some tenths of an eV. Its free electrons move almost only along one direction. Such a metal often opens a gap by a Peierls distortion, which needs a larger cell or less symmetry than the relaxation allows."]}, "run_times": {"this_property": ["r²SCAN single point with independent-particle optics (11 atoms, 396 k-points, 163 bands, k·p interpolation between the k-points): 2.7 min on 4 vCPUs (Intel Xeon)."]}}